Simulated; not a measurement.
{"formula": "BaSiS3", "space_group": "C2/c", "property": "phonon spectrum", "method": {"name": "harmonic phonons by finite displacements in r²SCAN+rVV10", "program": "The DFT code for the forces and phonopy 4.13 for the interpolation, with our own scripts for the force constants and sums", "known_error": "In our tests of r²SCAN on insulators without moments, the highest optical frequency at Γ, without any longitudinal shift, was typically 1.3% from the measured one (91 crystals) and the entropy at 298 K 1.2% (62), with nine in ten within about 6 and 4%, but one soft polar mode was 30% too low."}, "notes": ["The force constants are from frozen waves at 6 distinct wavevectors, on a superlattice that is at least 17 Å across.", "The LO–TO splitting is from Born charges and ε∞ found by perturbation theory with r²SCAN.", "The sums over the modes are given whether or not the crystal survives to each temperature, and leave out anharmonicity and thermal expansion.", "An instability between the calculated wavevectors could be missed, as could a weak one to a uniform strain.", "The Debye temperature is that of a Debye spectrum with the same mean frequency, and can lie far from the usual one, which rests on the sound waves.", "The dispersion's lines are in the reciprocal axes of the conventional cell, and run from Γ up to the wave that doubles the primitive cell. A point with * is interpolated, which is least sure for the lowest branches, and can make a real mode imaginary. At ζ = 0 the longitudinal modes have their shift for that direction.", "Wavevectors q are in the reciprocal axes of the conventional cell.", "The remaining notes are on the crystal's structure and ground state.", "The gap in r²SCAN+rVV10 is typically 20 to 30% too narrow, by our tests."], "values": {"has_imaginary_modes": false, "highest_frequency_cm-1": 642, "optical_frequencies_at_gamma_cm-1": [43, 44, 57, 58, 62, 62, 66, 67, 69, 71, 77, 77, 80, 82, 84, 86, 87, 91, 94, 98, 100, 103, 103, 105, 105, 105, 113, 119, 123, 125, 126, 143, 144, 145, 147, 149, 149, 150, 158, 167, 168, 170, 173, 174, 174, 189, 190, 190, 191, 220, 220, 220, 220, 223, 224, 236, 237, 237, 240, 241, 246, 266, 267, 303, 305, 406, 406, 406, 408, 466, 466, 483, 483, 483, 483, 509, 512, 512, 514, 520, 520, 589, 600, 601, 604, 605, 642], "frequencies_at_zone_boundary_cm-1": {"q = (0, 0, 1/2)": [31, 31, 32, 32, 57, 57, 59, 59, 64, 64, 66, 66, 69, 69, 79, 79, 80, 80, 86, 86, 96, 96, 98, 98, 101, 101, 103, 103, 109, 109, 121, 121, 127, 127, 144, 144, 146, 146, 150, 150, 165, 165, 166, 166, 172, 172, 176, 176, 188, 188, 191, 191, 220, 220, 220, 220, 224, 224, 235, 235, 240, 240, 246, 246, 266, 266, 304, 304, 406, 406, 407, 407, 466, 466, 483, 483, 484, 484, 510, 510, 514, 514, 520, 520, 601, 601, 604, 604, 641, 641], "q = (1, 0, 0)": [33, 41, 41, 43, 46, 51, 56, 57, 60, 60, 62, 66, 68, 70, 81, 81, 83, 87, 89, 90, 92, 95, 95, 97, 100, 100, 102, 105, 106, 113, 124, 124, 129, 129, 140, 142, 142, 145, 147, 148, 151, 153, 168, 169, 170, 173, 179, 180, 189, 193, 193, 197, 220, 220, 221, 221, 222, 223, 235, 236, 236, 236, 245, 247, 267, 268, 305, 305, 406, 406, 407, 408, 466, 466, 480, 484, 491, 498, 511, 512, 514, 514, 522, 526, 600, 601, 604, 606, 617, 619], "q = (1/2, 1/2, 1/2)": [35, 40, 42, 47, 48, 52, 53, 54, 55, 56, 66, 70, 71, 74, 78, 78, 82, 83, 88, 90, 90, 91, 96, 100, 100, 101, 105, 105, 109, 110, 124, 126, 129, 130, 139, 142, 144, 146, 146, 147, 150, 153, 167, 170, 170, 175, 176, 180, 189, 193, 195, 195, 220, 220, 220, 221, 222, 223, 233, 235, 238, 238, 245, 247, 267, 268, 305, 306, 406, 407, 408, 408, 466, 466, 482, 487, 489, 494, 510, 512, 515, 517, 522, 525, 601, 602, 603, 605, 616, 620], "q = (1/2, 1/2, 0)": [36, 38, 41, 47, 48, 52, 53, 53, 60, 61, 64, 66, 69, 71, 78, 81, 84, 84, 86, 89, 89, 92, 95, 98, 102, 102, 106, 106, 107, 109, 126, 126, 128, 129, 140, 140, 144, 146, 146, 147, 151, 153, 168, 169, 171, 174, 176, 182, 191, 192, 192, 195, 220, 220, 221, 221, 222, 224, 233, 237, 237, 238, 243, 248, 267, 268, 305, 306, 405, 407, 407, 408, 466, 466, 480, 483, 490, 502, 510, 511, 514, 520, 523, 525, 595, 598, 603, 604, 614, 626], "q = (1, 0, 1/2)": [36, 36, 44, 44, 50, 50, 53, 53, 61, 61, 66, 66, 74, 74, 74, 74, 85, 85, 87, 87, 90, 90, 95, 95, 103, 103, 106, 106, 111, 111, 126, 126, 130, 130, 141, 141, 144, 144, 147, 147, 150, 150, 168, 168, 172, 172, 179, 179, 192, 192, 194, 194, 220, 220, 221, 221, 222, 222, 235, 235, 236, 236, 247, 247, 267, 267, 305, 305, 406, 406, 408, 408, 466, 466, 482, 482, 497, 497, 512, 512, 514, 514, 524, 524, 596, 596, 603, 603, 621, 621]}, "dispersion_cm-1": {"(ζ, 0, 0)": {"ζ = 0": [0, 0, 0, 43, 44, 57, 58, 62, 62, 66, 67, 69, 71, 77, 77, 81, 82, 84, 86, 88, 91, 94, 98, 99, 103, 105, 105, 105, 113, 113, 119, 123, 125, 128, 143, 144, 145, 149, 149, 150, 157, 161, 168, 169, 170, 173, 173, 174, 189, 189, 190, 191, 220, 220, 220, 223, 223, 224, 237, 237, 237, 241, 241, 246, 266, 267, 303, 305, 406, 406, 408, 408, 466, 466, 483, 483, 483, 506, 512, 512, 513, 514, 520, 521, 600, 601, 601, 604, 606, 642], "ζ = 1/2*": [24, 27, 44, 45, 46, 47, 54, 57, 60, 61, 66, 68, 68, 74, 77, 81, 82, 85, 86, 87, 88, 97, 98, 98, 102, 104, 105, 105, 111, 112, 122, 124, 127, 128, 140, 143, 144, 147, 149, 151, 151, 156, 168, 169, 171, 172, 177, 178, 189, 191, 193, 193, 219, 221, 221, 222, 223, 223, 235, 236, 238, 239, 243, 246, 267, 267, 304, 305, 406, 406, 408, 408, 465, 466, 480, 485, 486, 503, 510, 512, 514, 514, 521, 524, 600, 600, 603, 606, 607, 634], "ζ = 1": [33, 41, 41, 43, 46, 51, 56, 57, 60, 60, 62, 66, 68, 70, 81, 81, 83, 87, 89, 90, 92, 95, 95, 97, 100, 100, 102, 105, 106, 113, 124, 124, 129, 129, 140, 142, 142, 145, 147, 148, 151, 153, 168, 169, 170, 173, 179, 180, 189, 193, 193, 197, 220, 220, 221, 221, 222, 223, 235, 236, 236, 236, 245, 247, 267, 268, 305, 305, 406, 406, 407, 408, 466, 466, 480, 484, 491, 498, 511, 512, 514, 514, 522, 526, 600, 601, 604, 606, 617, 619]}, "(0, ζ, 0)": {"ζ = 0": [0, 0, 0, 43, 44, 57, 58, 62, 62, 66, 68, 69, 71, 77, 77, 80, 82, 84, 86, 87, 91, 94, 98, 103, 103, 104, 105, 105, 109, 114, 122, 123, 125, 126, 144, 145, 147, 149, 149, 149, 158, 160, 167, 168, 171, 173, 174, 175, 189, 189, 190, 191, 220, 220, 220, 223, 224, 225, 236, 237, 237, 241, 241, 246, 266, 267, 303, 305, 406, 407, 407, 408, 466, 466, 483, 483, 483, 509, 510, 512, 512, 519, 521, 526, 589, 600, 601, 604, 605, 642], "ζ = 1/2*": [32, 39, 44, 48, 48, 52, 54, 56, 58, 59, 61, 66, 70, 72, 76, 79, 82, 83, 87, 89, 91, 94, 97, 98, 98, 101, 105, 108, 109, 112, 124, 126, 128, 129, 139, 141, 145, 146, 147, 147, 149, 153, 168, 169, 170, 175, 176, 181, 191, 191, 194, 194, 220, 220, 220, 221, 222, 224, 233, 236, 237, 238, 242, 248, 267, 268, 305, 306, 405, 407, 408, 408, 465, 467, 482, 483, 490, 501, 510, 513, 514, 519, 522, 525, 592, 601, 604, 607, 610, 627], "ζ = 1": [33, 41, 41, 43, 46, 51, 56, 57, 60, 60, 62, 66, 68, 70, 81, 81, 83, 87, 89, 90, 92, 95, 95, 97, 100, 100, 102, 105, 106, 113, 124, 124, 129, 129, 140, 142, 142, 145, 147, 148, 151, 153, 168, 169, 170, 173, 179, 180, 189, 193, 193, 197, 220, 220, 221, 221, 222, 223, 235, 236, 236, 236, 245, 247, 267, 268, 305, 305, 406, 406, 407, 408, 466, 466, 480, 484, 491, 498, 511, 512, 514, 514, 522, 526, 600, 601, 604, 606, 617, 619]}, "(0, 0, ζ)": {"ζ = 0": [0, 0, 0, 43, 44, 57, 58, 62, 62, 66, 67, 69, 71, 77, 77, 81, 82, 86, 87, 91, 94, 94, 98, 99, 103, 104, 105, 105, 105, 113, 119, 123, 125, 126, 143, 144, 145, 147, 149, 149, 150, 167, 168, 170, 173, 173, 174, 176, 189, 189, 191, 191, 220, 220, 220, 220, 223, 224, 237, 237, 237, 241, 246, 246, 266, 267, 303, 305, 406, 406, 407, 408, 466, 466, 483, 483, 483, 483, 509, 512, 512, 514, 520, 521, 600, 601, 604, 604, 640, 642], "ζ = 1/4*": [17, 17, 33, 40, 41, 56, 58, 59, 63, 65, 67, 69, 70, 77, 78, 80, 82, 84, 87, 91, 93, 94, 97, 97, 102, 102, 103, 105, 106, 112, 119, 122, 125, 127, 143, 144, 146, 147, 149, 150, 154, 165, 169, 171, 172, 173, 175, 177, 188, 190, 191, 191, 220, 220, 220, 220, 223, 224, 236, 237, 239, 241, 246, 246, 266, 267, 303, 305, 406, 406, 407, 408, 466, 466, 483, 483, 483, 484, 509, 511, 513, 514, 520, 520, 600, 601, 604, 604, 640, 641], "ζ = 1/2": [31, 31, 32, 32, 57, 57, 59, 59, 64, 64, 66, 66, 69, 69, 79, 79, 80, 80, 86, 86, 96, 96, 98, 98, 101, 101, 103, 103, 109, 109, 121, 121, 127, 127, 144, 144, 146, 146, 150, 150, 165, 165, 166, 166, 172, 172, 176, 176, 188, 188, 191, 191, 220, 220, 220, 220, 224, 224, 235, 235, 240, 240, 246, 246, 266, 266, 304, 304, 406, 406, 407, 407, 466, 466, 483, 483, 484, 484, 510, 510, 514, 514, 520, 520, 601, 601, 604, 604, 641, 641]}}, "density_of_states": {"bin_width_cm-1": 40, "percent_of_modes": [3, 15, 16, 13, 11, 11, 5, 2, 0, 0, 4, 2, 9, 2, 1, 5, 0]}, "mean_frequency_cm-1": 232, "mean_frequency_by_element_cm-1": {"Ba": 80, "Si": 391, "S": 230}, "debye_temperature_of_the_mean_frequency_K": 446, "widest_gap_cm-1": 99, "branch_groups": [{"branches": 34, "range_cm-1": [0, 130], "kinetic_energy_percent": {"Ba": 49, "S": 45}}, {"branches": 18, "range_cm-1": [138, 197], "kinetic_energy_percent": {"S": 86}}, {"branches": 6, "range_cm-1": [219, 225], "kinetic_energy_percent": {"S": 70, "Si": 29}}, {"branches": 6, "range_cm-1": [233, 248], "kinetic_energy_percent": {"S": 81, "Si": 17}}, {"branches": 2, "range_cm-1": [266, 268], "kinetic_energy_percent": {"S": 83, "Si": 16}}, {"branches": 2, "range_cm-1": [303, 306], "kinetic_energy_percent": {"S": 71, "Si": 29}}, {"branches": 4, "range_cm-1": [405, 409], "kinetic_energy_percent": {"S": 81, "Si": 19}}, {"branches": 2, "range_cm-1": [465, 467], "kinetic_energy_percent": {"S": 61, "Si": 39}}, {"branches": 10, "range_cm-1": [479, 526], "kinetic_energy_percent": {"Si": 55, "S": 45}}, {"branches": 6, "range_cm-1": [589, 642], "kinetic_energy_percent": {"Si": 64, "S": 36}}], "zero_point_energy_meV_per_atom": 43.2, "vibrational_free_energy_meV_per_atom": {"50 K": 42, "100 K": 38, "200 K": 20, "298 K": -8, "600 K": -133, "1000 K": -357}, "vibrational_entropy_J_per_K_mol_atoms": {"50 K": 4.3, "100 K": 11.6, "200 K": 23.0, "298 K": 31.2, "600 K": 47.3, "1000 K": 59.7}, "isochoric_heat_capacity_J_per_K_mol_atoms": {"50 K": 7.3, "100 K": 13.5, "200 K": 19.2, "298 K": 21.7, "600 K": 24.0, "1000 K": 24.6}, "isochoric_specific_heat_at_298_K_J_per_g_K": 0.415, "mean_on_site_force_constant_N_per_m": {"Ba": 64, "Si": 311, "S": 142}, "rms_displacement_along_one_axis_at_298_K_Å": {"Ba": 0.122, "Si": 0.107, "S": 0.128}, "rms_displacement_along_one_axis_at_0_K_Å": {"Ba": 0.043, "Si": 0.051, "S": 0.059}, "rms_displacement_by_axis_at_298_K_Å": {"Ba": {"a": 0.127, "b": 0.127, "c": 0.113}, "Si": {"a": 0.11, "b": 0.111, "c": 0.101}, "S": {"a": 0.132, "b": 0.131, "c": 0.123}}}, "structure": {"cell": {"a": 15.601, "b": 8.994, "c": 13.532, "beta": 112.8}, "sites": [["Ba", "4c", 0.25, 0.25, 0], ["Ba", "8f", 0.0798, 0.2405, 0.5003], ["Si", "4e", 0, 0.6681, 0.25], ["Si", "8f", 0.1236, 0.039, 0.2515], ["S", "4e", 0, 0.1526, 0.25], ["S", "8f", 0.0492, 0.4372, 0.8977], ["S", "8f", 0.1185, 0.2025, 0.7504], ["S", "8f", 0.1281, 0.0932, 0.1041], ["S", "8f", 0.226, 0.0935, 0.3983]], "relaxed_in": "r²SCAN+rVV10", "starting_structure": "a calculated one from the Alexandria database"}, "ground_state": {"method": "r²SCAN+rVV10", "program": "dft", "energy_above_hull_meV_per_atom": 60, "magnetic_order": "none"}, "notes_on_the_results": {"notes": ["The optical frequencies at Γ are without the shift of the longitudinal modes, which takes none above the highest.", "The zone's boundary is listed only where a wave doubles the cell. The softest mode there has 61% of its kinetic energy on Ba and 32% on S."]}, "run_times": {"this_property": ["r²SCAN+rVV10 single point, 215 runs: from 10 s (30 atoms, 24 k-points) to 88 s (60 atoms, 12 k-points) on 16 vCPUs, summing to 2.0 h.", "r²SCAN DFPT permittivity and Born charges with their ground state (30 atoms, 15 k-points, further k-points of its own for the field's response): 40 s on 16 vCPUs (AMD EPYC).", "phonopy, phonon spectrum and thermal properties from given force constants (30 atoms): 9 s on 4 vCPUs (AMD EPYC).", "phonopy, phonon density of states from given force constants (30 atoms): 4 s on 4 vCPUs (AMD EPYC).", "phonopy, phonon dispersion from given force constants (30 atoms): 2 s on 4 vCPUs (AMD EPYC).", "Together these used 32 vCPU-hours."]}}